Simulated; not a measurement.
{"formula": "C13H19N3O5", "space_group": "P2_1", "property": "relaxed structure and formation energy", "method": {"name": "r²SCAN+rVV10", "program": "dft", "known_error": "On molecular and organic crystals with hydrogen in our tests, none with a Hubbard U, it put 14 formation energies 0.1 eV per atom below their measured enthalpies, and made volumes 5% too small, on average. Its competing phases and elements may have used any of our builds. Put on one zero, their energies agreed within 0.13 meV per atom in nine of ten, but about one magnetic run in fifty ended in another state."}, "notes": ["The hull is built from a list of measured and predicted phases of these elements, in the same method. Most of those were relaxed by a learned potential and then loosely by DFT, which in a few left the potential's cell as it was.", "The formation energy leaves out zero-point energy, which matters with so much hydrogen, and in our tests those of compounds rich in N–H bonds lay 0.06 to 0.19 eV per atom below their measured enthalpies.", "The cohesive energy is relative to free atoms, and not to free molecules.", "An organic compound can lie far above the hull and still keep, since its bonds change only over high barriers.", "The groups are judged by their atoms' distances, and leave out bonds to metals.", "A label such as C1 counts that element's sites, in the structure's order.", "The formation energy is relative to graphite, H₂ molecules, O₂ molecules and N₂ molecules.", "Our list of phases has no other structure of this formula, so none was compared.", "In a crystal of molecules, the gap in r²SCAN+rVV10 was typically 35 to 45% narrower than by G₀W₀ in our tests."], "values": {"formation_energy_eV_per_atom": -0.391, "energy_above_hull_meV_per_atom": 123, "cohesive_energy_eV_per_atom": 4.72, "band_gap_eV": 3.44, "gap_is_direct": false, "least_direct_gap_eV": 3.47, "density_g_per_cm3": 1.49, "volume_Å3_per_atom": 8.28, "magnetic_order": "none", "covalent_groups_of_non_metals_per_formula_unit": {"C13H15N3O3": 1, "H2O": 2}, "dimensions_of_bonding": 0, "is_polar": true, "nearest_neighbours_Å": {"H–O": 0.98, "H–N": 1.01, "C–H": 1.08, "C–O": 1.23, "C–N": 1.33, "C–C": 1.38}, "neighbours": {"C1, C2, C6 and C10": "1 H at 1.08 Å and 2 C at 1.39 to 1.41 Å (C–C–C 117 to 121°)", "C3": "1 H at 1.09 Å, 1 N at 1.45 Å and 2 C at 1.54 Å", "C4": "2 H at 1.09 and 1.10 Å (105° apart) and 2 C at 1.50 and 1.54 Å (C–C–C 116°)", "C5": "2 O at 1.25 and 1.26 Å (124° apart) and 1 C at 1.54 Å", "C7 and C9": "3 C at 1.38 to 1.50 Å", "C8": "1 O at 1.23 Å, 1 N at 1.33 Å (O–C–N 123°) and 1 C at 1.52 Å", "C11": "1 N at 1.37 Å and 2 C at 1.39 and 1.42 Å", "C12": "2 H at 1.09 Å (108° apart), 1 N at 1.47 Å and 1 C at 1.52 Å (N–C–C 111°)", "C13": "1 H at 1.08 Å, 1 N at 1.37 Å and 1 C at 1.38 Å (N–C–C 110°)", "H1, H2, H4, H5, H7, H8, H15, H16, H17 and H19": "1 C at 1.08 to 1.10 Å", "H3, H6, H9 and H14": "1 O at 0.98 Å, facing 1 O at 1.76 to 1.80 Å (O–H···O 163 to 174°)", "H10, H12 and H18": "1 N at 1.02 to 1.05 Å, facing 1 O at 1.75 to 1.89 Å (N–H···O 150 to 170°)", "H11": "1 N at 1.04 Å, facing 1 O at 1.70 Å (N–H···O 161°)", "H13": "1 N at 1.01 Å", "O1, O2 and O5": "1 C at 1.23 to 1.26 Å", "O3 and O4": "2 H at 0.98 Å (103 to 106° apart)", "N1 and N3": "1 H at 1.01 to 1.02 Å and 2 C at 1.33 to 1.45 Å (C–N–C 110 to 123°)", "N2": "3 H (1 at 1.03, 1 at 1.04 and 1 at 1.05 Å) and 1 C at 1.47 Å"}, "lowest_mixture_of_other_formulas": [{"formula": "NH3·H2O", "space_group": "Pbca", "share_of_atoms": 0.525, "formation_energy_eV_per_atom": -0.675}, {"formula": "C", "share_of_atoms": 0.325}, {"formula": "H2O", "space_group": "R-3", "share_of_atoms": 0.15, "formation_energy_eV_per_atom": -1.067, "structure_is_from": "the Materials Project"}], "energy_above_that_mixture_meV_per_atom": 123}, "structure": {"cell": {"a": 5.677, "b": 7.917, "c": 14.778, "beta": 94.55}, "sites": [["C", "2a", -0.0014, -0.0058, 0.1445], ["C", "2a", -0.0064, 0.0125, 0.0511], ["C", "2a", 0.0042, 0.9003, 0.7554], ["C", "2a", 0.0827, 0.0172, 0.8351], ["C", "2a", 0.1654, 0.5, 0.3113], ["C", "2a", 0.1858, 0.9107, 0.1939], ["C", "2a", 0.1783, 0.9433, 1.0053], ["C", "2a", 0.1999, 0.7068, 0.6568], ["C", "2a", 0.2298, 0.9369, 0.9118], ["C", "2a", 0.3718, 0.8422, 0.1508], ["C", "2a", 0.3646, 0.858, 0.0567], ["C", "2a", 0.4339, 0.6654, 0.6189], ["C", "2a", 0.439, 0.8491, 0.9103], ["H", "2a", 0.0772, 0.5696, 0.1395], ["H", "2a", 0.0924, 0.2922, 0.2202], ["H", "2a", 0.0923, 0.9543, 0.5439], ["H", "2a", 0.1522, 0.5778, -0.0143], ["H", "2a", 0.1457, 0.5446, 0.82], ["H", "2a", 0.0849, 0.968, 0.4404], ["H", "2a", 0.1812, 0.8971, 0.2667], ["H", "2a", 0.1745, 0.1252, 0.8072], ["H", "2a", 0.178, 0.1848, 0.6198], ["H", "2a", 0.2885, 0.5961, 0.4888], ["H", "2a", 0.3377, 0.4334, 0.5644], ["H", "2a", 0.3624, 0.9069, 0.7199], ["H", "2a", 0.3354, 0.232, 0.9878], ["H", "2a", 0.4487, 0.1702, 0.6486], ["H", "2a", 0.4482, 0.1056, 0.3285], ["H", "2a", 0.4589, 0.3169, 0.1458], ["H", "2a", 0.5139, 0.7761, 0.189], ["H", "2a", 0.4368, 0.0191, 0.4823], ["H", "2a", 0.4802, 0.28, 0.4024], ["O", "2a", 0.0193, 0.6226, 0.6383], ["O", "2a", 0.0879, 0.56, 0.3822], ["O", "2a", 0.1705, 0.9111, 0.4919], ["O", "2a", 0.3285, 0.2433, 0.6172], ["O", "2a", 0.372, 0.5206, 0.2889], ["N", "2a", 0.209, 0.8388, 0.7131], ["N", "2a", 0.3997, 0.5488, 0.5416], ["N", "2a", 0.4826, 0.3009, 0.0035]], "relaxed_in": "r²SCAN+rVV10", "before_relaxation": {"source": "a measured one from the Crystallography Open Database", "space_group": "P2_1", "cell": {"a": 5.84, "b": 8.243, "c": 14.83, "beta": 96.18}, "sites": [["C", "2a", 0.0042, 0, 0.1306], ["C", "2a", 0.006, 0.018, 0.0382], ["C", "2a", 0.0202, 0.9015, 0.7483], ["C", "2a", 0.107, 0.0193, 0.8248], ["C", "2a", 0.1498, 0.4921, 0.32], ["C", "2a", 0.1759, 0.9162, 0.1832], ["C", "2a", 0.1874, 0.9484, 0.9965], ["C", "2a", 0.2004, 0.704, 0.6556], ["C", "2a", 0.2446, 0.9419, 0.9052], ["C", "2a", 0.3573, 0.8467, 0.145], ["C", "2a", 0.3596, 0.8635, 0.0518], ["C", "2a", 0.4259, 0.6527, 0.6215], ["C", "2a", 0.4445, 0.8561, 0.9083], ["H", "2a", 0.032, 0.5738, 0.153], ["H", "2a", 0.062, 0.3078, 0.2285], ["H", "2a", 0.096, 0.945, 0.5232], ["H", "2a", 0.117, 0.5738, 0.002], ["H", "2a", 0.124, 0.5398, 0.838], ["H", "2a", 0.126, 0.9328, 0.419], ["H", "2a", 0.178, 0.9098, 0.249], ["H", "2a", 0.195, 0.1068, 0.797], ["H", "2a", 0.212, 0.1938, 0.633], ["H", "2a", 0.286, 0.5548, 0.5], ["H", "2a", 0.335, 0.4388, 0.58], ["H", "2a", 0.35, 0.8918, 0.716], ["H", "2a", 0.364, 0.2398, 0.996], ["H", "2a", 0.457, 0.1558, 0.639], ["H", "2a", 0.461, 0.1108, 0.324], ["H", "2a", 0.462, 0.3278, 0.141], ["H", "2a", 0.472, 0.7818, 0.179], ["H", "2a", 0.476, 0.0158, 0.47], ["H", "2a", 0.489, 0.2438, 0.399], ["O", "2a", 0.0226, 0.625, 0.6379], ["O", "2a", 0.0773, 0.5552, 0.3882], ["O", "2a", 0.1908, 0.8874, 0.4744], ["O", "2a", 0.3383, 0.2175, 0.6094], ["O", "2a", 0.3526, 0.5016, 0.3015], ["N", "2a", 0.216, 0.8355, 0.7069], ["N", "2a", 0.3879, 0.5292, 0.5504], ["N", "2a", 0.4874, 0.3076, 0.0048]]}}, "measured": ["Measured at 295 K: a = 5.840 Å, b = 8.243 Å, c = 14.830 Å and β = 96.18° (Emge et al., Acta Crystallographica C, 2000; COD 2011463). The relaxed volume is 6.7% smaller. In the measured cell, the relaxed fractional coordinates put the farthest atom 0.49 Å from its measured place."], "notes_on_the_results": {"notes": ["DFT reaches this structure both by itself and after a learned potential has taken the relaxation's first steps. No distortion of lower symmetry was looked for, except any that an order of spins or orbitals brings, so the crystal may be unstable against one.", "Its volume ends 7% smaller than in the measured structure from which it began. The calculation leaves out thermal and zero-point expansion.", "The strongest bonds, judged by their lengths, form separate C₁₃H₁₅O₃N₃ and H₂O groups, and the shortest contact between those is H–O at 1.70 Å. Between atoms other than H it is O–N at 2.71 Å.", "No moments survive from a start with parallel spins.", "The band gap is indirect, from the zone-boundary point k = (0, 0, 0.5) to a point near k = (0.21, 0, 0.21). At their nearest, the two edges' k-points lie 0.26 Å⁻¹ apart. The least direct gap lies at a point near k = (0.07, 0, 0.07). Here k is in the reciprocal axes of the conventional cell."]}, "run_times": {"relaxation_and_ground_state": ["The learned potential PET-MAD, first guess at the structure, which DFT may not use (80 atoms): 38 s on 4 vCPUs (Intel Xeon).", "r²SCAN+rVV10 single point, 2 runs (80 atoms, 16 k-points, spin-polarised): 26 to 40 s each on 16 vCPUs.", "r²SCAN+rVV10 relaxation, 4 runs (80 atoms): from 27 s (12 k-points, 7 steps) to 70 s (12 k-points, 12 steps) on 16 vCPUs, summing to 3.2 min.", "r²SCAN+rVV10 single point with band energies, 2 runs (80 atoms, 16 k-points): 34 s (bands at 33 k-points) and 1.7 min (bands at 67 k-points) on 16 vCPUs.", "Together these used 1.8 vCPU-hours."]}}